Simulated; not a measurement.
{"formula": "GaSiP3", "space_group": "Pnma", "property": "orbital make-up of the electronic states", "method": {"name": "r²SCAN, with Löwdin's projections of the states", "program": "our DFT code", "known_error": "In our tests on 61 crystals, our DFT code and VASP agreed within 0.05 eV on a centre and 1 point on a share nine times in ten, but another choice of orbitals often changes a share by 10 to 60% of itself, and typically moves a centre by 0.1 eV, or by 0.3 for an early metal's d and 0.7 for a metal's p."}, "notes": ["Our DFT code projects the states on free atoms' orbitals, made orthogonal by Löwdin's method, and our own script averages over energy, so counts and shares are approximate.", "A shell's centre is the mean energy of the middle 80% of its filled states, over all its element's atoms, and its marks are the means around their 10% and 90% points. Its count includes its share of the bonds, so a formally empty shell has one too.", "Energies are from the Fermi level, and states are counted down to −17 eV. A shell may have gaps between its marks, so its centre is a mean and needn't be a level. Weight in a distant band can pull a mark far out, and the centre too.", "Densities of states are of both spins, and are converged to about 5%, except beside narrow peaks and in dips. Those at the Fermi level are averaged over about 0.1 eV, so beside a steep edge they take in its tail.", "The rest of the states lies in shells that aren't named, such as most elements' outer s, or in no orbital, as between the atoms."], "caution": "The crystal's structure or ground state is in some doubt; see the notes after the results.", "structure": {"cell": {"a": 5.83, "b": 9.997, "c": 6.263}, "sites": [["Ga", "4a", 0, 0, 0], ["Si", "4c", 0.0047, 0.25, 0.4286], ["P", "4c", 0.1165, 0.25, 0.0873], ["P", "8d", 0.1089, 0.0608, 0.6013]], "relaxed_in": "r²SCAN", "starting_structure": "a calculated one from the Alexandria database"}, "values": {"filled_shells": {"Ga 4s": {"electrons_per_atom": 1.1, "centre_eV": -7.55, "lower_mark_eV": -12.1, "upper_mark_eV": -3.4}, "Ga 4p": {"electrons_per_atom": 1.9, "centre_eV": null, "lower_mark_eV": null, "upper_mark_eV": -2.2}, "Si 3p": {"electrons_per_atom": 2.4, "centre_eV": null, "lower_mark_eV": null, "upper_mark_eV": -2.6}, "P 3p": {"electrons_per_atom": 3.6, "centre_eV": -4.21, "lower_mark_eV": -8.8, "upper_mark_eV": -1.5}}, "states_at_the_fermi_level_per_eV_per_atom": 0.026, "mean_states_per_eV_per_atom_in_ranges_from_the_fermi_level": {"−1.5 to 0 eV": 0.18, "−0.3 to 0 eV": 0.026, "0 to 0.3 eV": 0.041, "0 to 1.5 eV": 0.21}, "shares_at_the_fermi_level_percent": {"P 3p": 67, "Ga 4s": 16, "Si 3p": 3, "Ga 4p": 1, "the rest": 13}, "states_at_the_fermi_level_per_eV_per_atom_of_its_element": {"Ga 4s": 0.021, "Ga 4p": 0.001, "Si 3p": 0.004, "P 3p": 0.029}}, "ground_state": {"method": "r²SCAN", "program": "our DFT code", "energy_above_hull_meV_per_atom": 103, "magnetic_order": "none"}, "notes_on_the_results": {"notes": ["Part of Ga 4p lies far down, among the s bands, which pull its lower mark down to −13.2 eV, and can pull its centre too, which comes out at −5.77 eV, so neither is given as a value.", "Part of Si 3p lies far down, among the s bands, which pull its lower mark down to −12.4 eV, and can pull its centre too, which comes out at −6.11 eV, so neither is given as a value.", "Within 1.5 eV of the Fermi level the density of states, per eV and atom and averaged over about 0.1 eV, is highest (0.43) at the upper end of that range. Within 1.5 eV of the Fermi level it is lowest (0.018) at −0.05 eV.", "The remaining notes are on the crystal's structure and ground state.", "The ground state's bands, in r²SCAN, touch or overlap only slightly, and that functional can close a real gap."]}, "run_times": {"this_property": ["Our DFT code, r²SCAN single point with density of states (20 atoms, 75 k-points, 847-point k-mesh for the density of states): 36 s on 16 vCPUs (AMD EPYC)."]}}